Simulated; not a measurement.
{"formula": "BaS3", "space_group": "P2_12_12", "property": "refractive index and optical absorption", "method": {"name": "r²SCAN+rVV10 by independent particles, moved to HSE06's gap, without excitons, local fields, phonons or spin–orbit coupling", "program": "dft", "known_error": "In our tests on 54 crystals with direct gaps over 1.2 eV, it missed the refractive index measured below the gap by 3% on average, while Abbe numbers were about a quarter too high, and absorption near the edge was often only half the measured."}, "notes": ["Local fields, which are strong in a molecule or a molecular ion, would lower the index most along its bonds, and can halve the birefringence.", "The onsets share the error of HSE06's gap. In our tests on 150 semiconductors to which it gave 1 to 4 eV, HSE06 missed the measured gap by 0.3 eV on average, and was up to about 1 eV too narrow in ionic ones.", "Coordinates of k are in the reciprocal axes of the conventional cell.", "The remaining notes are on the crystal's structure and ground state.", "A real form can lie above another if it is made at high pressure or temperature. DFT can also misrank two forms, as r²SCAN puts rutile above anatase, and hcp Co above bcc.", "The gap in r²SCAN+rVV10 is typically 20 to 30% too narrow, by our tests."], "caution": "Some of these results are doubtful; see the notes after them.", "structure": {"cell": {"a": 8.424, "b": 9.987, "c": 5.043}, "sites": [["Ba", "2a", 0, 0, 0.0142], ["Ba", "2b", 0, 0.5, 0.9727], ["S", "4c", 0.1861, 0.2092, 0.5925], ["S", "4c", 0.2447, 0.0076, 0.5308], ["S", "4c", 0.2499, 0.2491, 0.9857]], "relaxed_in": "r²SCAN+rVV10", "starting_structure": "a calculated one from the Materials Project"}, "values": {"refractive_index_at_long_wavelengths": 2.35, "electronic_permittivity": 5.54, "refractive_index_at_589_nm": 2.61, "refractive_index_at_589_nm_by_polarisation": {"along a": 2.17, "along b": 2.85, "along c": 2.75}, "birefringence_at_long_wavelengths": 0.429, "birefringence_at_589_nm": 0.684, "abbe_number": null, "onset_of_direct_absorption_at_1_per_μm_eV": 2.14, "onset_above_band_gap_eV": 0.15, "onset_of_direct_absorption_at_10_per_μm_eV": 2.77, "direct_absorption_at_589_nm_per_μm": 0.76, "efficiency_of_an_ideal_solar_cell_0.5_μm_thick_by_direct_absorption_percent": 17.6}, "ground_state": {"method": "r²SCAN+rVV10", "program": "dft", "energy_above_hull_meV_per_atom": 59, "magnetic_order": "none"}, "notes_on_the_results": {"notes": ["Every transition is moved up by 0.74 eV, which makes the least direct gap 2.07 eV, as in HSE06. The band gap in HSE06 is 1.99 eV, and without phonons nothing is absorbed between the two.", "The transition across r²SCAN+rVV10's least direct gap, at a point near k = (0.22, 0, 0.5), is weak: its Kane energy 2|p|²/m is 0.29 eV, as a mean over polarisations (0.13 along a, 0.74 along b and 0.01 along c). That is summed over the 2 transitions within about 0.03 eV of the lowest. The first transition at that point whose mean Kane energy is 1 eV or more lies 0.71 eV higher.", "Some polarisation reaches 1 per μm at 2.08 eV, and at 2.50 eV all of them do, a spread of 0.42 eV. By axis, it is first reached at 2.40 eV along a, 2.08 eV along b and 2.50 eV along c.", "Up to 9 eV, the mean ε₂, smoothed, has peaks of 2.7 at 2.9 eV, 4.5 at 4.5 eV and 7.3 at 7.4 eV.", "Light of 589 nm lies above the direct gap, so the index there is the real part of a complex one, which we haven't tested and which can change fast with the wavelength. The mean index rises by 0.2135 from 656 to 486 nm, for an Abbe number of 7.5, which doesn't count, since the crystal absorbs at or near those wavelengths.", "Sunlight (AM1.5G) offers 14.9 mA/cm² above the band gap of 1.99 eV, of which a film 500 nm thick on a mirror, with no reflection at its front, absorbs 11.4 by direct transitions. With only the radiative loss of a perfect absorber with that gap, a film's efficiency would be 17.6%.", "The remaining notes are on the crystal's structure and ground state.", "The crystal lies 59 meV per atom above another structure of this formula, one from the Materials Project in space group P-42_1m."]}, "run_times": {"this_property": ["HSE06 single point with band energies (16 atoms, 32 k-points, bands at 3 k-points): 18 s on 32 vCPUs (AMD EPYC).", "r²SCAN+rVV10 single point with independent-particle optics, 2 runs (16 atoms, 54 k-points): 38 s (1 k-point for the optics, 45 empty bands) and 12 min (97 empty bands) on 4 vCPUs (AMD EPYC).", "Together these used 59 vCPU-minutes."]}}